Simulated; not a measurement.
{"formula": "Ag7AsS6", "space_group": "P2_13", "property": "relaxed structure and ground state", "method": {"name": "PBE", "program": "VASP 6.6.1", "in_general": "The crystal is relaxed with density functional theory in VASP, a plane-wave PAW code, using PBE, a GGA functional, with spin. DFT starts from a learned potential's guess (PET-MAD or PET-OMat) where that lies near the starting structure, and from the starting structure too where the guess goes far. A few collinear magnetic orders are tried wherever a moment survives, and the relaxation keeps the starting symmetry unless such an order lowers it. All this is at 0 K, for perfectly ordered crystals, without zero-point energy, spin–orbit coupling, a Hubbard U or long-range dispersion forces. VASP gives the energies, forces and stresses, and our own optimiser moves the atoms and the cell, with the stress corrected for the finite cutoff."}, "structure": {"cell": {"a": 10.63}, "sites": [["Ag", "4a", 0.353, 0.353, 0.353], ["Ag", "12b", 0.0169, 0.2786, 0.0054], ["Ag", "12b", 0.0728, 0.8982, 0.7391], ["As", "4a", 0.7448, 0.7448, 0.7448], ["S", "4a", 0.2226, 0.2226, 0.2226], ["S", "4a", 0.4845, 0.4845, 0.4845], ["S", "4a", 0.8662, 0.8662, 0.8662], ["S", "12b", 0.1331, 0.1188, 0.8672]], "relaxed_in": "PBE", "starting_structure": "a measured one from the Crystallography Open Database", "before_relaxation": {"space_group": "P2_13", "cell": {"a": 10.475}, "sites": [["Ag", "4a", 0.354, 0.354, 0.354], ["Ag", "12b", 0.009, 0.2733, 0.0185], ["Ag", "12b", 0.0746, 0.9034, 0.7349], ["As", "4a", 0.7527, 0.7527, 0.7527], ["S", "4a", 0.2202, 0.2202, 0.2202], ["S", "4a", 0.4868, 0.4868, 0.4868], ["S", "4a", 0.8736, 0.8736, 0.8736], ["S", "12b", 0.1234, 0.1279, 0.8575]]}}, "values": {"volume_Å3_per_atom": 21.45, "density_g_per_cm3": 5.65, "formation_energy_eV_per_atom": -0.071, "band_gap_eV": 0.49, "least_direct_gap_eV": 0.49, "magnetic_order": "none"}, "measured": ["Measured at an unlisted temperature: a = 10.475 Å (Pertlik, Journal of Solid State Chemistry, 1994; COD 9012202). The relaxed volume is 4.5% larger. In the measured cell, the relaxed fractional coordinates put every atom within 0.18 Å of its measured place."], "notes_on_the_results": {"notes": ["Relaxed Ag₇AsS₆: space group P2_13, 56 atoms in the primitive cell, 21.45 Å³ per atom, 5.65 g/cm³", "Neighbours: Ag1 has 2 S at 2.40 and 2.42 Å (180° apart) and 3 Ag at 3.04 Å. Ag2 has 4 S (2 at 2.53, 1 at 2.56 and 1 at 3.24 Å) and 2 Ag at 3.02 and 3.05 Å [AgS₄, with angles of 88 to 130°]. Ag3 has 4 S at 2.53 to 2.84 Å and 3 Ag (1 at 3.02, 1 at 3.04 and 1 at 3.05 Å) [AgS₄, with angles of 93 to 134°]. As has 4 S (3 at 2.21 and 1 at 2.24 Å) [AsS₄ tetrahedron]. S1 has 7 Ag (1 at 2.40, 3 at 2.53 and 3 at 3.24 Å). S2 has 7 Ag (1 at 2.42, 3 at 2.53 and 3 at 2.84 Å). S3 and S4 have 1 As at 2.21 to 2.24 Å and 3 Ag at 2.53 to 2.79 Å.", "Formation energy: −0.071 eV per atom, from fcc Ag (space group Fm-3m), grey As (space group R-3m) and orthorhombic S₈ (space group Fddd).", "Magnetism: no moments survive from a start with parallel spins.", "Band gap (PBE): 0.49 eV, direct, at Γ."]}, "run_times": {"this_calculation": ["The learned potential PET-MAD, first guess at the structure, which DFT may not use (56 atoms): 13 s on 4 vCPUs (AMD EPYC).", "VASP, PBE single point, 3 runs (56 atoms): from 8.8 min (16 k-points) to 13 min (3×3×3 k-mesh) on 32 vCPUs, summing to 34 min.", "The learned potential PET-OMat, finite-difference Hessian to precondition DFT's relaxation (56 atoms): 17 s on 4 vCPUs (Intel Xeon).", "VASP, PBE relaxation (56 atoms, 3×3×3 k-mesh, 4 steps): 27 min on 32 vCPUs (AMD EPYC).", "VASP, PBE single point with band energies (56 atoms, 3×3×3 k-mesh, bands at 34 k-points): 52 min on 32 vCPUs (AMD EPYC).", "Together these used 60 vCPU-hours."]}}